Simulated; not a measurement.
{"formula": "TiAl", "space_group": "P4/mmm", "property": "phonon spectrum", "method": {"name": "harmonic phonons by finite displacements in r²SCAN", "program": "The DFT code for the forces and phonopy 4.13 for the interpolation, with our own scripts for the force constants and sums", "known_error": "In our tests on crystals that r²SCAN makes magnetic metals, the highest optical frequency at Γ, without any longitudinal shift, was typically 4% from the measured one and at worst 19% (12 crystals), but it gave a stable ferromagnet (hcp Co) a large imaginary mode in two programs."}, "notes": ["The force constants are from frozen waves at 10 distinct wavevectors, on a superlattice that is at least 11 Å across.", "The electrons are smeared by 0.15 eV, which weakens any anomaly that comes from the Fermi surface.", "The sums over the modes are given whether or not the crystal survives to each temperature, and leave out anharmonicity, thermal expansion, the electrons' part and the spins' part.", "The k-points can move a metal's low modes far: in our tests a denser mesh raised one by half in one metal, and made a large imaginary one real in another.", "The spectrum is that of this magnetic state, and weak moments that the real metal lacks could hide an instability.", "An instability that the Fermi surface causes between the calculated wavevectors could be missed, as could a weak one to a uniform strain.", "The Debye temperature is that of a Debye spectrum with the same mean frequency, and can lie far from the usual one, which rests on the sound waves.", "The dispersion's lines are in the reciprocal axes of the conventional cell, and run from Γ up to the wave that doubles the primitive cell. A point with * is interpolated, which is least sure for the lowest branches, and can make a real mode imaginary."], "caution": "The crystal's structure or ground state is in some doubt; see the notes after the results.", "structure": {"cell": {"a": 2.81, "c": 4.075}, "sites": [["Ti", "1a", 0, 0, 0], ["Al", "1d", 0.5, 0.5, 0.5]], "relaxed_in": "r²SCAN", "starting_structure": "a calculated one from the Materials Project"}, "values": {"has_imaginary_modes": false, "highest_frequency_cm-1": 337, "optical_frequencies_at_gamma_cm-1": [276, 276, 312], "frequencies_at_zone_boundary_cm-1": {"A": [134, 281, 281, 305, 305, 319], "X": [156, 224, 226, 280, 302, 311], "R": [167, 173, 227, 228, 329, 337], "Z": [174, 188, 188, 221, 221, 292], "M": [289, 289, 294, 315, 330, 330]}, "dispersion_cm-1": {"(ζ, 0, 0)": {"ζ = 0": [0, 0, 0, 276, 276, 312], "ζ = 1/8*": [41, 93, 102, 270, 281, 315], "ζ = 1/4*": [87, 165, 190, 256, 295, 316], "ζ = 3/8*": [133, 209, 238, 254, 308, 308], "ζ = 1/2": [156, 224, 226, 280, 302, 311]}, "(ζ, ζ, 0)": {"ζ = 0": [0, 0, 0, 276, 276, 312], "ζ = 1/8*": [84, 124, 130, 268, 285, 317], "ζ = 1/4": [177, 210, 222, 279, 308, 321], "ζ = 3/8*": [257, 267, 276, 317, 319, 325], "ζ = 1/2": [289, 289, 294, 315, 330, 330]}, "(0, 0, ζ)": {"ζ = 0": [0, 0, 0, 276, 276, 312], "ζ = 1/8*": [59, 59, 64, 271, 271, 309], "ζ = 1/4*": [113, 113, 119, 259, 259, 303], "ζ = 3/8*": [159, 161, 161, 239, 239, 296], "ζ = 1/2": [174, 188, 188, 221, 221, 292]}}, "density_of_states": {"bin_width_cm-1": 20, "percent_of_modes": [0, 0, 0, 1, 1, 2, 4, 5, 6, 6, 6, 10, 10, 10, 7, 20, 11]}, "mean_frequency_cm-1": 245, "mean_frequency_by_element_cm-1": {"Ti": 217, "Al": 274}, "debye_temperature_of_the_mean_frequency_K": 471, "widest_gap_cm-1": 0, "zero_point_energy_meV_per_atom": 45.6, "vibrational_free_energy_meV_per_atom": {"50 K": 46, "100 K": 44, "200 K": 34, "298 K": 14, "600 K": -87, "1000 K": -280}, "vibrational_entropy_J_per_K_mol_atoms": {"50 K": 0.7, "100 K": 4.7, "200 K": 15.1, "298 K": 23.4, "600 K": 39.7, "1000 K": 52.2}, "isochoric_heat_capacity_J_per_K_mol_atoms": {"50 K": 2.3, "100 K": 10.2, "200 K": 19.2, "298 K": 22.1, "600 K": 24.2, "1000 K": 24.7}, "isochoric_specific_heat_at_298_K_J_per_g_K": 0.59, "mean_on_site_force_constant_N_per_m": {"Ti": 145, "Al": 124}, "rms_displacement_along_one_axis_at_298_K_Å": {"Ti": 0.071, "Al": 0.074}, "rms_displacement_along_one_axis_at_0_K_Å": {"Ti": 0.043, "Al": 0.05}, "rms_displacement_by_axis_at_298_K_Å": {"Ti": {"c": 0.075, "perpendicular to c": 0.07}, "Al": {"c": 0.07, "perpendicular to c": 0.076}}}, "measured": ["Measured on AlTi (δ): standard entropy 52.3 J/(mol K) (298 K)."], "ground_state": {"method": "r²SCAN", "program": "dft", "energy_above_hull_meV_per_atom": 0, "magnetic_order": "antiferromagnetic", "kind_of_order_is_decided_in_this_method": false}, "notes_on_the_results": {"notes": ["The zone's boundary is listed only where a wave doubles the cell. The softest mode there has 100% of its kinetic energy on Ti, and moves the atoms mostly along c. Ti moves furthest.", "The spectrum has no gap wider than 6 cm⁻¹.", "The forces are those of its calculated antiferromagnetic order at 0 K.", "The remaining notes are on the crystal's structure and ground state.", "The magnetic order is undecided, since the lowest states are too close to rank with confidence. Only some starts reach its moments, and DFT often gives such a metal moments that the real one lacks, so this one's may not be real."]}, "run_times": {"this_property": ["r²SCAN single point (4 atoms, 3,456 k-points, spin-polarised): 64 s on 4 vCPUs (AMD EPYC).", "r²SCAN single point, 16 runs (spin-polarised): from 46 s (4 atoms, 3,456 k-points) to 5.3 min (16 atoms, 864 k-points) on 16 vCPUs (AMD EPYC), summing to 37 min.", "phonopy, phonon spectrum and thermal properties from given force constants (2 atoms): 2 s on 4 vCPUs (AMD EPYC).", "phonopy, phonon density of states from given force constants (2 atoms): 2 s on 4 vCPUs (AMD EPYC).", "phonopy, phonon dispersion from given force constants (2 atoms): 2 s on 4 vCPUs (AMD EPYC).", "Together these used 10 vCPU-hours."]}}